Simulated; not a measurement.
{"formula": "SrLa2Pt", "space_group": "R-3m", "property": "electric field gradients and quadrupole couplings", "method": {"name": "r²SCAN", "program": "dft", "known_error": "These runs use the DFT code's usual PAW data, as the ground state did."}, "notes": ["The gradients are for atoms at rest. Vzz is the tensor's principal value of largest size. A coupling is the size of eQVzz/h, for the isotope's tabulated quadrupole moment Q (Stone, IAEA, INDC(NDS)-0833, 2021).", "Spin–orbit coupling is left out, which can move the gradients at and beside Pt. In our tests it moved some heavy elements' by next to nothing, and Bi's in Bi₂Se₃ by over half.", "We haven't compared a gradient at Pt with measurement, so the known error doesn't cover it.", "The gradients are those of the magnetic state, whose order, uneven filling of the orbitals or slight distortion can give a site a gradient or an asymmetry that the structure's symmetry forbids. Where it makes a site's atoms differ, the largest is given. An NQR line leaves out the hyperfine field of that order, which would split it."], "caution": "Some of these results are doubtful; see the notes after them.", "values": {"sites": {"Sr": {"Vzz_1e21_V_per_m2": -1.56, "asymmetry": 0.0, "isotope": "87Sr", "quadrupole_coupling_size_MHz": 11.5, "highest_NQR_line_MHz": 1.92}, "La": {"Vzz_1e21_V_per_m2": 0.8, "asymmetry": 0.0, "isotope": "139La", "quadrupole_coupling_size_MHz": 3.98, "highest_NQR_line_MHz": 0.852}, "Pt": {"Vzz_1e21_V_per_m2": -1.59, "asymmetry": 0.0, "Vzz_axis": "along c"}}}, "structure": {"cell": {"a": 4.266, "c": 31.215}, "sites": [["Sr", "3a", 0, 0, 0], ["La", "6c", 0, 0, 0.2177], ["Pt", "3b", 0, 0, 0.5]], "relaxed_in": "r²SCAN", "starting_structure": "a calculated one from the Alexandria database"}, "ground_state": {"method": "r²SCAN", "program": "dft", "energy_above_hull_meV_per_atom": 87, "magnetic_order": "ferromagnetic", "kind_of_order_is_decided_in_this_method": false}, "notes_on_the_results": {"notes": ["The gradient at Pt is what is left of large parts that cancel.", "At Sr and La, a coarser mesh of k-points may change the gradient by up to a quarter, or by 0.04 × 10²¹ V/m² where it is small.", "The remaining notes are on the crystal's structure and ground state.", "The magnetic order is undecided, since a rougher run with opposed spins, which are slight within the atomic spheres, ended near or below parallel spins and wasn't followed up. DFT often gives a metal weak moments that the real one lacks, so this one's may not be real."]}, "run_times": {"this_property": ["r²SCAN single point with electric field gradients (4 atoms, 8,000 k-points, spin-polarised): 4.9 min on 16 vCPUs (Intel Xeon).", "r²SCAN single point with electric field gradients on a coarser k-mesh as a check (4 atoms, 2,700 k-points, spin-polarised): 5.3 min on 4 vCPUs (Intel Xeon).", "Together these used 1.7 vCPU-hours."]}}